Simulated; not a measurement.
{"formula": "BaZn(SeO3)2", "space_group": "P2_1/c", "property": "refractive index and optical absorption", "method": {"name": "r²SCAN by independent particles, moved to HSE06's gap, without excitons, local fields, phonons or spin–orbit coupling", "program": "dft", "known_error": "In our tests on 54 crystals with direct gaps over 1.2 eV, it missed the refractive index measured below the gap by 3% on average, while Abbe numbers were about a quarter too high, and absorption near the edge was often only half the measured."}, "notes": ["Coordinates of k are in the reciprocal axes of the conventional cell.", "The remaining notes are on the crystal's structure and ground state.", "The gap in r²SCAN is typically 20 to 30% too narrow, by our tests."], "caution": "The crystal's structure or ground state is in some doubt; see the notes after the results.", "values": {"refractive_index_at_long_wavelengths": 1.8, "electronic_permittivity": 3.25, "refractive_index_at_589_nm": 1.83, "refractive_index_at_589_nm_by_polarisation": {"along b": 1.81, "at 10° from c": 1.83, "at 23° from a": 1.86}, "birefringence_at_long_wavelengths": 0.05, "birefringence_at_589_nm": 0.054, "abbe_number": 38, "onset_of_direct_absorption_at_1_per_μm_eV": 5.37, "onset_above_band_gap_eV": 0.13, "onset_of_direct_absorption_at_10_per_μm_eV": 5.68, "direct_absorption_at_589_nm_per_μm": 0, "efficiency_of_an_ideal_solar_cell_0.5_μm_thick_by_direct_absorption_percent": 0.0}, "structure": {"cell": {"a": 5.552, "b": 16.6, "c": 8.53, "beta": 123.26}, "sites": [["Ba", "4e", 0.0237, 0.2186, 0.1482], ["Zn", "4e", 0.2616, 0.0806, 0.9044], ["Se", "4e", 0.2852, 0.5661, 0.1701], ["Se", "4e", 0.4508, 0.6326, 0.8362], ["O", "4e", 0.0849, 0.6491, 0.6904], ["O", "4e", 0.1079, 0.6533, 0.1036], ["O", "4e", 0.191, 0.5298, 0.3184], ["O", "4e", 0.3667, 0.0928, 0.1638], ["O", "4e", 0.4548, 0.2179, 0.5408], ["O", "4e", 0.4563, 0.1521, 0.8225]], "relaxed_in": "r²SCAN", "starting_structure": "a calculated one from the Materials Project"}, "ground_state": {"method": "r²SCAN", "program": "dft", "energy_above_hull_meV_per_atom": 0, "magnetic_order": "none"}, "notes_on_the_results": {"notes": ["Every transition is moved up by 0.96 eV, which makes the least direct gap 5.34 eV, as in HSE06. The band gap in HSE06 is 5.24 eV, and without phonons nothing is absorbed between the two.", "The transition across r²SCAN's least direct gap, at a point near k = (0.29, 0, −0.57), is weak: its Kane energy 2|p|²/m is 0.02 eV, as a mean over polarisations. The first transition at that point whose mean Kane energy is 1 eV or more lies 1.25 eV higher.", "The polarisations' onsets lie close together: their spread, from where one reaches 1 per μm to where all do, is 0.06 eV.", "Up to 12 eV, the mean ε₂, smoothed, has peaks of 3.0 at 7.5 eV and 3.8 at 11.4 eV.", "The onsets share the error of HSE06's gap. In our tests on crystals other than halides to which it gave 4 to 6 eV, HSE06 missed 14 measured band gaps by 0.4 eV on average, nearly always too narrow, and 28 edges of absorption by as much, either way.", "The remaining notes are on the crystal's structure and ground state.", "Learned potentials relaxed some other structures of this formula and put them higher, and DFT didn't calculate them, so one may still be lower."]}, "run_times": {"this_property": ["HSE06 single point with band energies (40 atoms, 10 k-points, bands at 9 k-points): 67 s on 32 vCPUs (AMD EPYC).", "r²SCAN single point with independent-particle optics, 2 runs (40 atoms, 24 k-points): 30 s (1 k-point for the optics, 94 empty bands) and 7.8 min (153 empty bands) on 16 vCPUs (AMD EPYC).", "Together these used 2.8 vCPU-hours."]}}